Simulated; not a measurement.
{"formula": "Mn2P2O7", "space_group": "C2/m", "property": "the electronic and static permittivities, Born charges and optical vibrations at Γ", "method": {"name": "the dielectric response, starting from the crystal as relaxed in revPBE+D3", "program": "our DFT code", "run_in": "revPBE+D3", "as_run": ["Our DFT code calculated the response to a field and the vibrations at Γ by perturbation theory in revPBE+D3, for the relaxed crystal, in its magnetic order."], "by_quantity": ["birefringence: revPBE+D3, of the electrons alone, at long wavelengths; in size", "refractive index: revPBE+D3, of the electrons alone, at long wavelengths"], "in_general": "Perturbation theory gives the electronic permittivity and, except in most magnets, the Born charges. Where it can't take the ground state's functional, another stands in. Harmonic vibrations give the ions' part. Against measurements, r²SCAN's electronic permittivity was typically 5% off (HSE06's 2%), at worst 31% high or 66% low, and the top frequency 3%. Across 120 crystals, r²SCAN's static permittivity was typically 4% off below 20, and 21% above. Our DFT code gives the electrons' response and force constants. A repeat uses VASP. Our own scripts take slopes where runs give only forces or Berry phases, impose symmetry and sum rules, find the modes, and apply Gonze and Lee's formulas."}, "notes": ["Our DFT code calculated the response to a field and the vibrations at Γ by perturbation theory in revPBE+D3, for the relaxed crystal, in its magnetic order."], "caution": "Some of these results are doubtful; see the notes after them.", "values": {"electronic_permittivity": 3.42, "static_permittivity": 11.8, "refractive_index": 1.85, "birefringence": 0.058, "lowest_optical_vibration_at_Γ_in_cm⁻¹": 64, "highest_vibration_at_Γ_without_the_longitudinal_shift_in_cm⁻¹": 1063, "highest_vibration_at_Γ_with_the_longitudinal_shift_in_cm⁻¹": 1169}, "structure": {"cell": {"a": 6.682, "b": 8.571, "c": 4.545, "beta": 102.81}, "sites": [["Mn", "4g", 0, 0.3074, 0], ["P", "4i", 0.2171, 0, 0.4086], ["O", "2c", 0, 0, 0.5], ["O", "4i", 0.3748, 0, 0.7107], ["O", "8j", 0.2261, 0.1492, 0.2243]], "relaxed_in": "revPBE+D3", "starting_structure": "a calculated one from the Materials Project"}, "notes_on_the_results": {"notes": ["Electronic permittivity ε∞, with the ions held: 3.47 along b, and from 3.29 to 3.51 in the plane of a and c, with a mean of 3.42. Well below the gap and above the vibrations, the mean gives a refractive index of 1.850, and the birefringence is 0.058.", "Born charges in e, as means over directions: Mn +2.58 (principal values +2.29, +2.69 and +2.74), P +3.99, O1 −2.16 (principal values −4.52, −1.02 and −0.94), O2 −1.87 (principal values −2.86, −1.55 and −1.20), O3 −1.81 (principal values −2.74, −1.59 and −1.09).", "Static permittivity, with the ions free and the cell held: 10.3 along b, and from 9.33 to 15.6 in the plane of a and c, with a mean of 11.8. Of the 8.33 that the ions add to the mean, 3.19 comes from the vibration at 133 cm⁻¹ (kinetic energy 61% Mn, 29% O and 11% P), 1.10 from that at 238 cm⁻¹ (52% Mn, 38% O and 10% P) and 0.95 from that at 64 cm⁻¹ (89% O). The polar vibrations' mean frequency, weighted by what each adds and taken over inverse squares, is 129 cm⁻¹.", "Optical vibrations at Γ, without the longitudinal shift, run from 64 to 1063 cm⁻¹, and number 30. The lowest one's kinetic energy is 89% O, and the highest one's 92% O. With the field that a long polar wave brings, the highest frequency in any direction is 1169 cm⁻¹, and that vibration's kinetic energy is 60% O and 40% P."], "on_the_method": {"caveats": ["D3's coefficients change steeply with this crystal's size, which may have given it a false cell, energy, modulus or magnetic order."]}}, "run_times": {"this_calculation": ["Our DFT code, revPBE+D3 DFPT Γ-point phonons, permittivity and Born charges with their ground state (22 atoms, 75 k-points, 144-point k-mesh for the field's response in a reduced basis, spin-polarised): 7.2 min on 16 vCPUs (AMD EPYC)."]}}